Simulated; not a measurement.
{"formula": "As", "space_group": "R-3m", "property": "phonon spectrum", "method": {"name": "harmonic phonons by finite displacements in r²SCAN+rVV10", "program": "The DFT code for the forces and phonopy 4.13 for the interpolation, with our own scripts for the force constants and sums", "known_error": "In our tests on crystals that r²SCAN makes metals without moments, the entropy at 298 K was typically 2% from the measured one and at worst 13% too low (13 crystals), the highest optical frequency at Γ, without any longitudinal shift, typically 4% and at worst 14% (14), and the zone's boundary wasn't tested."}, "notes": ["The force constants are from frozen waves at 8 distinct wavevectors, on a superlattice that is at least 11 Å across.", "The electrons are smeared by 0.15 eV, which weakens any anomaly that comes from the Fermi surface.", "The sums over the modes are given whether or not the crystal survives to each temperature, and leave out anharmonicity, thermal expansion and the electrons' part.", "The k-points can move a metal's low modes far: in our tests a denser mesh raised one by half in one metal, and made a large imaginary one real in another.", "An instability that the Fermi surface causes between the calculated wavevectors could be missed, as could a weak one to a uniform strain.", "The Debye temperature is that of a Debye spectrum with the same mean frequency, and can lie far from the usual one, which rests on the sound waves.", "The dispersion's lines are in the reciprocal axes of the conventional cell, and run from Γ up to the wave that doubles the primitive cell. A point with * is interpolated, which is least sure for the lowest branches, and can make a real mode imaginary.", "Wavevectors q are in the reciprocal axes of the conventional cell."], "caution": "Some of these results are doubtful; see the notes after them.", "values": {"has_imaginary_modes": false, "highest_frequency_cm-1": 268, "optical_frequencies_at_gamma_cm-1": [191, 191, 261], "frequencies_at_zone_boundary_cm-1": {"q = (0, 0, 3/2)": [63, 63, 66, 228, 228, 268], "q = (0, 1/2, 1)": [80, 80, 119, 173, 180, 226], "q = (1/2, 0, 1/2)": [102, 106, 130, 206, 211, 245]}, "dispersion_cm-1": {"(ζ, 0, 0)": {"ζ = 0": [0, 0, 0, 191, 191, 261], "ζ = 3/8*": [78, 90, 138, 194, 209, 239], "ζ = 3/4": [61, 82, 107, 207, 213, 246], "ζ = 9/8*": [50, 52, 80, 212, 224, 256], "ζ = 3/2": [80, 80, 119, 173, 180, 226]}, "(ζ, ζ, 0)": {"ζ = 0": [0, 0, 0, 191, 191, 261], "ζ = 1/6*": [53, 87, 124, 194, 220, 230], "ζ = 1/4": [82, 118, 130, 199, 212, 218], "ζ = 1/3*": [104, 111, 132, 191, 204, 206], "ζ = 1/2": [80, 80, 119, 173, 180, 226]}, "(0, 0, ζ)": {"ζ = 0": [0, 0, 0, 191, 191, 261], "ζ = 3/8*": [20, 20, 27, 197, 197, 262], "ζ = 3/4*": [41, 41, 48, 211, 211, 265], "ζ = 9/8*": [57, 57, 61, 223, 223, 267], "ζ = 3/2": [63, 63, 66, 228, 228, 268]}}, "density_of_states": {"bin_width_cm-1": 20, "percent_of_modes": [0, 2, 4, 10, 14, 12, 8, 0, 0, 16, 19, 11, 4, 0]}, "mean_frequency_cm-1": 152, "debye_temperature_of_the_mean_frequency_K": 291, "widest_gap_cm-1": 34, "branch_groups": [{"branches": 3, "range_cm-1": [0, 139]}, {"branches": 3, "range_cm-1": [173, 268]}], "zero_point_energy_meV_per_atom": 28.2, "vibrational_free_energy_meV_per_atom": {"50 K": 28, "100 K": 23, "200 K": 2, "298 K": -31, "600 K": -173, "1000 K": -422}, "vibrational_entropy_J_per_K_mol_atoms": {"50 K": 4.4, "100 K": 13.1, "200 K": 26.9, "298 K": 36.1, "600 K": 53.1, "1000 K": 65.7}, "isochoric_heat_capacity_J_per_K_mol_atoms": {"50 K": 8.3, "100 K": 16.8, "200 K": 22.3, "298 K": 23.7, "600 K": 24.6, "1000 K": 24.8}, "isochoric_specific_heat_at_298_K_J_per_g_K": 0.316, "mean_on_site_force_constant_N_per_m": {"As": 120}, "rms_displacement_along_one_axis_at_298_K_Å": {"As": 0.105}, "rms_displacement_along_one_axis_at_0_K_Å": {"As": 0.044}, "rms_displacement_by_axis_at_298_K_Å": {"As": {"c": 0.127, "perpendicular to c": 0.092}}}, "measured": ["The measured heat capacity is 24.6 J/(K·mol of atoms), at 298 K (quoted by the CRC Handbook of Chemistry and Physics, 2000).", "The measured standard entropy is 35.1 J/(K·mol of atoms), at 298 K (quoted by the CRC Handbook of Chemistry and Physics, 2000).", "The measured highest Raman-active phonon that isn't an LO mode is 256 cm⁻¹, at room temperature, by Raman spectroscopy, on a single crystal (Karn et al., arXiv:2409.11016, 2024).", "A measured heat capacity is at constant pressure, and so tends to lie above one at constant volume. It also includes any share of the spins and of the conduction electrons.", "A measured entropy includes any share of the spins and of the conduction electrons, and what expansion adds, which a value at a fixed volume leaves out.", "A measured frequency includes anharmonicity, which a harmonic one leaves out, and a mode that the measurement doesn't see can lie higher.", "Measured: Debye temperature 275 K (calorimetric, fit at T near theta/2).", "Measured: Debye temperature 275 K (rhombohedral, 298 K, calorimetric).", "Measured: heat capacity 25 J/(mol K) (gray, 298.15 K).", "Measured: heat capacity 24.6 J/(mol K) (α-metallic).", "Measured: highest zone-centre phonon 257 cm⁻¹ (A7, A1g mode, approximate, Raman spectroscopy).", "Measured: highest zone-centre phonon 257 cm⁻¹ (A1g mode, crystalline As, Raman spectroscopy).", "Measured: standard entropy 8.4 cal/(mol K) (gray metal, 298 K).", "Measured: standard entropy 35.15 J/(mol K) (298 K)."], "structure": {"cell": {"a": 3.76, "c": 10.75}, "sites": [["As", "6c", 0, 0, 0.2259]], "relaxed_in": "r²SCAN+rVV10", "starting_structure": "a measured one from the Crystallography Open Database"}, "ground_state": {"method": "r²SCAN+rVV10", "program": "dft", "energy_above_hull_meV_per_atom": 0, "magnetic_order": "none"}, "notes_on_the_results": {"notes": ["The zone's boundary is listed only where a wave doubles the cell. The softest mode there moves the atoms mostly perpendicular to c.", "The displacements are rough, since they rest on long waves that slide layers, chains or molecules past one another."]}, "run_times": {"this_property": ["r²SCAN+rVV10 single point (2 atoms, 5,600 k-points): 18 s on 4 vCPUs (AMD EPYC).", "r²SCAN+rVV10 single point, 15 runs: from 12 s (2 atoms, 5,600 k-points) to 94 s (8 atoms, 1,400 k-points) on 16 vCPUs, summing to 11 min.", "phonopy, phonon spectrum and thermal properties from given force constants (2 atoms): 2 s on 4 vCPUs (Intel Xeon).", "phonopy, phonon density of states from given force constants (2 atoms): 1 s on 4 vCPUs (Intel Xeon).", "phonopy, phonon dispersion from given force constants (2 atoms): 1 s on 4 vCPUs (Intel Xeon).", "Together these used 3.0 vCPU-hours."]}}